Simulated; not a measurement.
{"material": "amorphous SiO₂/largely crystalline HfO₂ with an oxide layer of 50% Al and 50% Ti, at 3.6×10¹⁴ cations/cm²", "family": "thinner and thicker dipole layers between amorphous silica and largely crystalline hafnia", "design": {"dopant": "Al", "codopant": "Ti", "share": 50, "cations": 4}, "added_cations_1e14_per_cm2": {"Al": 1.81, "Ti": 1.81}, "method": "Learned potentials made this structure. NEP89 quenched the two films, and PET-MAD relaxed them, and then, with every mass set to 25 u, melted the middle of the stack at 5000 K, held it at 3200 K for 4.5 ps, cooled it to 1400 K in 9 ps and then to 100 K, and relaxed it. r²SCAN at 500 eV (PAW, Γ point, dipole correction) then relaxed it for up to 12 steps, towards 0.12 eV/Å. Atoms tagged 0 stayed where the potentials put them, and those tagged 2 moved as one body. The undoped stacks' and crystalline oxides' values were calculated beforehand in the DFT code, with the same PAW files. A threshold shift is the vacuum step of a blank, which is the same stack with a layer of HfO₂, less this stack's. The blank's layer has as many cations as this one. What HSE06 adds to the blank is taken from a blank with eight. No cell was tested for whether bonds still join the silica to the hafnia.", "check_against_measurements": "At this dose the method failed its check. With La, Al and Y, mean shifts from the blank were 0.165 V off, where predicting no shift gives 0.166, though the three came out in the measured order. From the stack with no layer, which wasn't the check's zero, they were 0.05 V off. The measured values were interpolated or scaled from other doses, and the other elements and quantities are unchecked at this one. Measured with Al alone, in other stacks: +40 mV for each 10¹⁴/cm² (Suarez-Segovia et al., IEEE Electron Device Letters), and +0.12 V for 0.56 nm of its oxide (Zheng et al., IEEE Transactions on Electron Devices, 2022). Measured with Ti alone, in other stacks: about +0.25 V for 1 nm of its oxide (Maeng et al., Applied Physics Letters 96, 082905, 2010).", "limits": "There is no silicon channel, gate metal or fixed charge, and the layer was put at the interface by hand. The potentials have no explicit long-range electrostatics. PET-MAD's energies favour large dipoles more than r²SCAN's do, so it probably exaggerates differences between layers. The slab's free faces can set its gap. The melt's height is fixed by an assumed volume for each oxide, which the added thickness mostly repeats.", "note": "This is one small glass. Its step scatters from glass to glass by 0.6 to 1.2 V, depending on the layer, so only the mean of many is a prediction. A state's shares are as the DFT code divides it among the atoms, and another division would give other shares.", "zero_of_the_shifts": "The blank only adds HfO₂ to HfO₂, which should shift nothing, yet its vacuum step lies 0.21 ± 0.05 V from that of the stack with no layer, for an unknown cause. So the zero of these shifts is unsure by about that much, and those from the blank were mostly more negative than the measured ones.", "threshold_shift_of_all_cells_V": {"mean": 0.027, "standard_error": 0.071, "cells": 127, "mean_from_the_stack_with_no_layer": 0.244}, "r2SCAN": {"vacuum_step_hafnia_less_silica_eV": -0.062, "slab_gap_eV": 3.106, "highest_filled_state_shares": {"O": 0.96, "Si": 0.0, "Hf": 0.04, "Al": 0.0, "Ti": 0.0}, "lowest_empty_state_shares": {"O": 0.19, "Si": 0.0, "Hf": 0.05, "Al": 0.0, "Ti": 0.76}, "threshold_shift_V": -0.897, "largest_force_left_eV_per_angstrom": 0.099, "dopants": {"Al": {"effective_coordination_number": 3.92, "oxygen_bond_angstrom": 1.771, "share_of_its_oxygens_on_Si": 0.62, "share_of_its_oxygens_on_Hf": 0.62}, "Ti": {"effective_coordination_number": 4.63, "oxygen_bond_angstrom": 1.908, "share_of_its_oxygens_on_Si": 0.27, "share_of_its_oxygens_on_Hf": 0.82}}, "Si_O_Si_bridges": 43, "oxygens_on_one_Si": 10, "O_O_bonds": 0}, "structure_from_the_learned_potentials": {"cell_angstrom": [10.5, 10.5, 28.0], "elements": "O O O Si O O Si Si O O O O O O Si O O Si Si O O O Si O O Si Si Si Si O O O Si Si O O O O O O O O O Si O Si O O O O O O Si Si Si O Si O Si O Si O O Si O Si Si O O O O O O O Hf O O O Hf O O O Hf O O O O Hf Hf Hf O Hf Hf Hf O Hf Hf O Hf O Hf Hf O O O Hf Hf O O O O O Hf O O O Hf O O O Hf Hf O Hf O Hf Hf O O O O O O O O O Hf O O O O O O O O Al Ti O O O Al O O Ti O", "tags": "00101011101100111000011000001111010101111000110011001100011111110000110021212221121112122211212111211121221221111212221222212111111222112222121211111111111", "positions_angstrom": [[1.993, 1.491, 9.089], [4.124, 2.274, 7.692], [8.607, 8.519, 15.112], [9.264, 4.665, 6.168], [8.518, 0.052, 10.943], [5.684, 2.677, 5.66], [4.822, 10.076, 9.738], [3.78, 3.774, 11.473], [10.408, 10.269, 14.182], [8.797, 4.752, 7.722], [6.561, 8.747, 11.979], [0.582, 8.16, 10.377], [2.145, 7.383, 8.152], [10.11, 0.345, 8.844], [6.468, 5.061, 10.935], [9.536, 8.47, 12.56], [3.556, 3.468, 9.924], [0.971, 0.713, 8.081], [4.201, 2.12, 6.086], [4.209, 0.537, 5.724], [8.827, 8.846, 6.177], [2.482, 2.969, 16.658], [8.623, 0.108, 9.375], [0.707, 1.694, 6.799], [6.186, 9.282, 6.157], [2.077, 8.446, 6.919], [9.853, 7.606, 6.487], [4.667, 9.713, 6.545], [6.981, 10.306, 11.796], [4.227, 7.737, 12.765], [7.952, 4.924, 11.596], [6.669, 4.686, 9.352], [0.854, 7.152, 9.117], [9.01, 3.676, 11.481], [7.365, 2.613, 7.791], [5.341, 4.134, 11.654], [4.688, 10.034, 8.133], [3.825, 0.539, 10.528], [0.42, 6.29, 12.233], [1.086, 5.691, 9.771], [1.695, 8.449, 12.787], [10.065, 7.369, 8.113], [2.804, 2.816, 5.513], [7.881, 3.848, 8.709], [6.306, 0.079, 10.221], [8.401, 3.072, 14.411], [1.689, 9.894, 7.524], [1.978, 3.761, 7.79], [0.106, 3.9, 11.373], [5.875, 6.511, 11.032], [3.549, 8.567, 6.244], [7.71, 10.076, 8.18], [3.104, 8.658, 13.564], [1.094, 5.166, 11.314], [2.926, 2.761, 8.659], [8.186, 3.61, 5.494], [1.425, 3.113, 6.405], [4.57, 8.555, 10.251], [9.11, 9.392, 13.832], [4.95, 3.088, 17.13], [5.265, 7.886, 11.553], [8.809, 2.829, 12.826], [1.703, 0.272, 16.424], [0.438, 7.896, 12.009], [9.304, 6.249, 5.751], [7.235, 2.443, 6.169], [7.643, 9.903, 6.57], [7.726, 0.898, 5.878], [8.628, 3.057, 9.971], [2.594, 4.818, 11.86], [0.268, 4.088, 5.834], [0.856, 7.983, 5.936], [8.373, 4.847, 22.453], [7.19, 1.262, 18.8], [1.829, 3.094, 22.077], [5.014, 8.344, 18.972], [8.371, 1.348, 22.449], [0.357, 10.095, 20.692], [9.744, 8.344, 20.978], [4.732, 1.27, 18.867], [1.223, 2.249, 14.281], [0.355, 3.096, 20.69], [3.755, 4.756, 17.028], [5.828, 0.782, 12.589], [4.39, 1.491, 15.14], [3.08, 10.102, 20.494], [10.174, 8.372, 18.875], [1.83, 10.095, 22.079], [1.83, 6.594, 22.073], [7.08, 6.595, 22.081], [10.058, 6.676, 16.947], [1.006, 3.05, 18.317], [4.496, 8.347, 20.975], [0.796, 10.106, 18.264], [3.124, 8.347, 22.445], [6.36, 1.038, 14.669], [6.1, 6.708, 18.35], [2.014, 5.029, 18.038], [7.076, 3.094, 22.078], [3.592, 4.686, 15.017], [6.302, 3.169, 18.601], [8.697, 4.976, 17.09], [0.681, 1.346, 22.505], [7.382, 8.587, 18.079], [3.124, 4.844, 22.444], [9.743, 1.345, 20.978], [8.597, 1.31, 17.335], [5.932, 8.349, 22.506], [5.606, 3.094, 20.687], [2.029, 1.307, 18.634], [6.84, 0.317, 16.482], [4.345, 9.862, 17.056], [3.565, 1.272, 17.219], [3.082, 6.597, 20.489], [10.085, 4.738, 18.736], [5.608, 6.597, 20.691], [4.491, 1.344, 20.978], [0.683, 4.848, 22.503], [7.784, 3.136, 17.182], [8.331, 10.095, 20.494], [7.079, 10.095, 22.078], [9.742, 4.846, 20.978], [8.374, 8.345, 22.451], [3.063, 2.901, 14.563], [0.683, 8.342, 22.504], [0.859, 6.681, 18.484], [5.984, 10.082, 18.37], [4.816, 4.925, 18.862], [4.512, 6.732, 16.994], [10.021, 1.286, 18.895], [8.921, 4.399, 15.132], [8.33, 6.595, 20.495], [0.358, 6.594, 20.684], [5.932, 4.845, 22.502], [2.043, 8.229, 17.828], [7.528, 6.593, 16.758], [4.495, 4.845, 20.973], [5.93, 1.344, 22.504], [3.077, 3.091, 20.49], [3.122, 1.347, 22.453], [7.248, 4.999, 18.629], [8.328, 3.099, 20.494], [9.717, 10.049, 16.96], [5.61, 10.096, 20.685], [6.772, 2.9, 14.441], [4.072, 0.81, 12.202], [8.774, 8.141, 16.887], [3.441, 10.211, 13.329], [3.05, 8.23, 15.093], [10.408, 2.475, 16.8], [3.524, 8.276, 16.757], [3.562, 2.513, 12.509], [7.825, 10.351, 13.361], [0.386, 1.09, 15.331], [8.814, 1.634, 15.15]]}, "structure_after_r2SCAN": {"cell_angstrom": [10.5, 10.5, 28.0], "elements": "O O O Si O O Si Si O O O O O O Si O O Si Si O O O Si O O Si Si Si Si O O O Si Si O O O O O O O O O Si O Si O O O O O O Si Si Si O Si O Si O Si O O Si O Si Si O O O O O O O Hf O O O Hf O O O Hf O O O O Hf Hf Hf O Hf Hf Hf O Hf Hf O Hf O Hf Hf O O O Hf Hf O O O O O Hf O O O Hf O O O Hf Hf O Hf O Hf Hf O O O O O O O O O Hf O O O O O O O O Al Ti O O O Al O O Ti O", "tags": "00101011101100111000011000001111010101111000110011001100011111110000110021212221121112122211212111211121221221111212221222212111111222112222121211111111111", "positions_angstrom": [[1.993, 1.491, 9.089], [4.124, 2.274, 7.692], [8.997, 8.762, 15.145], [9.264, 4.665, 6.168], [8.816, 0.165, 11.03], [5.684, 2.677, 5.66], [5.155, 10.318, 9.654], [3.851, 3.935, 11.395], [10.757, 10.522, 14.107], [8.797, 4.752, 7.722], [6.837, 8.974, 12.018], [0.698, 8.19, 10.366], [2.145, 7.383, 8.152], [10.11, 0.345, 8.844], [6.574, 5.266, 10.846], [9.821, 8.647, 12.613], [3.553, 3.564, 9.877], [0.971, 0.713, 8.081], [4.201, 2.12, 6.086], [4.209, 0.537, 5.724], [8.827, 8.846, 6.177], [2.848, 3.245, 16.566], [8.533, 0.188, 9.437], [0.707, 1.694, 6.799], [6.186, 9.282, 6.157], [2.077, 8.446, 6.919], [9.853, 7.606, 6.487], [4.667, 9.713, 6.545], [7.358, 10.502, 11.896], [4.533, 7.776, 12.711], [8.034, 5.016, 11.517], [6.688, 4.736, 9.306], [0.854, 7.152, 9.117], [9.059, 3.743, 11.434], [7.365, 2.613, 7.791], [5.34, 4.508, 11.559], [4.688, 10.034, 8.133], [4.304, 0.936, 10.395], [0.526, 6.385, 12.249], [1.081, 5.699, 9.764], [1.995, 8.478, 12.704], [10.065, 7.369, 8.113], [2.804, 2.816, 5.513], [7.881, 3.848, 8.709], [6.746, 0.292, 10.111], [8.657, 3.271, 14.394], [1.689, 9.894, 7.524], [1.978, 3.761, 7.79], [0.15, 3.967, 11.354], [6.233, 6.805, 10.846], [3.549, 8.567, 6.244], [7.71, 10.076, 8.18], [3.415, 8.764, 13.445], [1.126, 5.231, 11.321], [2.926, 2.761, 8.659], [8.186, 3.61, 5.494], [1.425, 3.113, 6.405], [4.865, 8.891, 10.342], [9.459, 9.617, 13.861], [5.32, 3.335, 16.994], [5.58, 8.091, 11.543], [8.879, 2.924, 12.788], [2.055, 0.564, 16.33], [0.655, 7.988, 12.006], [9.304, 6.249, 5.751], [7.235, 2.443, 6.169], [7.643, 9.903, 6.57], [7.726, 0.898, 5.878], [8.646, 3.086, 9.96], [2.627, 4.887, 11.858], [0.268, 4.088, 5.834], [0.856, 7.983, 5.936], [8.771, 5.109, 22.332], [7.568, 1.523, 18.728], [2.227, 3.356, 21.956], [5.372, 8.598, 18.842], [8.769, 1.61, 22.328], [0.756, 10.357, 20.57], [10.142, 8.606, 20.857], [5.113, 1.537, 18.745], [1.511, 2.552, 14.192], [0.754, 3.358, 20.569], [4.142, 5.026, 16.916], [6.184, 1.037, 12.516], [4.635, 1.7, 15.005], [3.478, 10.364, 20.373], [10.528, 8.624, 18.729], [2.228, 10.357, 21.958], [2.228, 6.856, 21.952], [7.478, 6.856, 21.96], [10.466, 6.909, 16.845], [1.382, 3.316, 18.233], [4.894, 8.609, 20.854], [1.191, 10.376, 18.167], [3.522, 8.609, 22.324], [6.597, 1.242, 14.66], [6.493, 6.965, 18.248], [2.413, 5.301, 17.937], [7.475, 3.356, 21.956], [3.933, 4.958, 14.909], [6.672, 3.426, 18.485], [9.078, 5.234, 16.989], [1.079, 1.608, 22.384], [7.768, 8.858, 18.039], [3.522, 5.106, 22.322], [10.142, 1.607, 20.857], [8.972, 1.57, 17.278], [6.331, 8.611, 22.384], [6.004, 3.356, 20.566], [2.419, 1.572, 18.544], [7.186, 0.572, 16.426], [4.709, 10.126, 16.941], [3.924, 1.533, 17.116], [3.48, 6.858, 20.368], [10.481, 5.001, 18.632], [6.006, 6.859, 20.57], [4.889, 1.606, 20.856], [1.081, 5.11, 22.382], [8.17, 3.389, 17.105], [8.73, 10.357, 20.373], [7.477, 10.357, 21.956], [10.14, 5.107, 20.857], [8.772, 8.607, 22.33], [3.349, 3.19, 14.495], [1.081, 8.604, 22.383], [1.253, 6.925, 18.382], [6.352, 10.343, 18.29], [5.212, 5.183, 18.733], [4.897, 6.996, 16.875], [10.421, 1.56, 18.788], [9.216, 4.631, 15.013], [8.728, 6.857, 20.374], [0.756, 6.856, 20.562], [6.33, 5.107, 22.381], [2.424, 8.498, 17.732], [7.934, 6.866, 16.71], [4.893, 5.107, 20.852], [6.328, 1.606, 22.383], [3.475, 3.353, 20.369], [3.521, 1.609, 22.332], [7.639, 5.25, 18.528], [8.726, 3.361, 20.372], [10.104, 10.329, 16.888], [6.008, 10.358, 20.564], [7.032, 3.093, 14.512], [4.423, 1.031, 12.114], [9.205, 8.409, 16.916], [3.803, 10.281, 13.069], [3.397, 8.48, 15.006], [10.782, 2.762, 16.718], [3.902, 8.533, 16.667], [3.823, 2.68, 12.451], [8.115, 10.528, 13.449], [0.718, 1.37, 15.251], [9.18, 1.876, 15.11]]}, "run_times": ["melt and quench of 2 cells with the learned potential PET-MAD, 64 runs (155 atoms): 1,878 to 4,129 s each on 4 vCPUs (AMD EPYC, Intel Xeon).", "r²SCAN relaxation, 128 runs (155 atoms): 105 to 705 s each on 16 vCPUs (AMD EPYC, Intel Xeon).", "HSE06 single point, 4 runs (155 atoms): 358 to 824 s each on 16 vCPUs (AMD EPYC, Intel Xeon)."]}